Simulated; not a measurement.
{"conductor": "NiAl (CsCl type)", "boundary": "Σ3 (441)/(225)[1-10] asymmetric tilt boundary", "disorientation_deg": 60.0, "series": ["The resistance of grain boundaries in NiAl (CsCl type): the misorientation of the (111) twin, on other planes through [1-10]", "The resistance of the Σ3 (441)/(225)[1-10] asymmetric tilt boundary in cubic conductors"], "method": "Landauer transmission at zero bias between two semi-infinite perfect crystals, from plane-wave PAW DFT in our DFT code, in r²SCAN, PBEsol and LAK (the meta-GGA of Lebeda, Aschebrock and Kümmel), all on one structure. The junction's potential comes from a slab of 197 atoms, with about 15 Å or more of each crystal, k-points that span 38 Å or more, a Gaussian smearing of 0.1 eV and no search for lower electronic states. The program then solved that slab again with Fermi–Dirac occupations at 300 K, on k-points that it chose for an error of 1% in the resistance (155 inequivalent ones in r²SCAN, where the table of runs counts the first run's). Each crystal's potential comes from a bulk run of its own. The plane waves fade out smoothly around 480 eV in r²SCAN, 360 eV in PBEsol and 570 eV in LAK. The conductance per area, G, is averaged over the electrons' energies at 300 K, with the atoms at rest, and is summed over 331 inequivalent k-points in r²SCAN, which the program refined. With G₁ and G₂ the perfect crystals' ballistic conductances, the specific resistance is 1/G − (1/G₁ + 1/G₂)/2, a formula that takes the arriving electrons' directions to be randomised. 1 fΩ m² is 10⁻¹⁵ Ω m².", "structure_found_by": "The clean boundary is flat, ordered and at 0 K. 3,768 trials on interatomic potentials, ranked by the learned potential PET-MAD, proposed its forms, at the crystal's own composition. r²SCAN relaxed the best in a periodic bicrystal, whose boundaries are about 13 Å apart, and this is the lowest that ended soundly, or the simplest that ties with it. It was then set between two perfect crystals at r²SCAN's lattice, which were held at the offset of that bicrystal's grains, and r²SCAN relaxed the 20 Å between them again, in a slab with about 7 Å or more of each.", "tests": "On 15 ordered grain boundaries in 11 conductors, 25 Å of each crystal in the slab changed the resistance by at most 0.5%. Relaxing a region about 10 Å thicker around each of those boundaries changed its resistance by at most 2%. As a second code, SIESTA with TBtrans repeated 200 of our smaller ordered boundaries in PBEsol, on the same structures and by the same formula. Of those, 95 had a guest, and 183 were drawn at random. It gave no result on 2 more. Our DFT code's whole resistance differed from SIESTA's by a median 1.3%, and by at most 20%.", "lab_check": "We found no usable measurement of the resistance of a boundary or fault in such a compound. On elemental metals' clean boundaries this method missed its lab check, as in earlier studies, since real polycrystals resisted up to several times as much.", "doubts": ["Some of these results are doubtful; see the notes after them."], "results": {"r²SCAN": {"specific_resistance_fOhm_m2": 0.725, "conductance_per_fOhm_m2": 0.5912, "perfect_crystal's_ballistic_conductance_per_fOhm_m2": {"lower grain": 1.04, "upper grain": 1.03}, "percent_of_channels_reflected": {"lower grain": 43.2, "upper grain": 42.6}, "percent_that_must_reflect_for_want_of_a_channel_at_the_same_wavevector_of_this_cell": {"lower grain": 10.0, "upper grain": 9.0}, "program's_estimate_of_the_k_sum's_error_in_the_conductance_percent": 0.6}, "PBEsol": {"specific_resistance_fOhm_m2": 0.7, "conductance_per_fOhm_m2": 0.6018, "perfect_crystal's_ballistic_conductance_per_fOhm_m2": {"lower grain": 1.05, "upper grain": 1.03}, "percent_of_channels_reflected": {"lower grain": 42.4, "upper grain": 41.8}, "percent_that_must_reflect_for_want_of_a_channel_at_the_same_wavevector_of_this_cell": {"lower grain": 10.0, "upper grain": 9.0}, "program's_estimate_of_the_k_sum's_error_in_the_conductance_percent": 0.6}, "LAK": {"specific_resistance_fOhm_m2": 0.756, "conductance_per_fOhm_m2": 0.5804, "perfect_crystal's_ballistic_conductance_per_fOhm_m2": {"lower grain": 1.04, "upper grain": 1.03}, "percent_of_channels_reflected": {"lower grain": 44.2, "upper grain": 43.5}, "percent_that_must_reflect_for_want_of_a_channel_at_the_same_wavevector_of_this_cell": {"lower grain": 10.0, "upper grain": 9.0}, "program's_estimate_of_the_k_sum's_error_in_the_conductance_percent": 0.6}}, "range_across_methods_as_percent_of_their_mean": 7.7, "resistivity_that_one_such_boundary_across_a_line_every_10_nm_would_add_uOhm_cm": {"r²SCAN": 7.25, "PBEsol": 7.0, "LAK": 7.56}, "copper_calculated_likewise": {"boundary": "Σ5 (210)[001] symmetric tilt boundary", "specific_resistance_fOhm_m2": {"r²SCAN": 0.142, "PBEsol": 0.14, "LAK": 0.146}, "this_boundary's_over_that": {"r²SCAN": 5.1, "PBEsol": 5.0, "LAK": 5.2}}, "the_boundary": {"about": "In r²SCAN, for the clean boundary in the periodic bicrystal. A bond joins unlike atoms within 3.1 Å. An atom is disturbed if its neighbours lie, as a root mean square, over a tenth of the shortest bond from their places in either grain.", "lattice_constants_A": [2.864, 2.864, 2.864], "energy_J_m2": 0.837, "excess_volume_A3_per_A2": 0.33, "repeat's_area_A2": 47.1, "the_boundary's_plane_is": "no mirror or glide plane", "disturbed_atoms_per_nm2": 42.5, "net_bonds_missing_per_nm2": 14.9, "shortest_distances_A": {"bicrystal": {"Al–Al": 2.6, "Al–Ni": 2.34, "Ni–Ni": 2.37}, "bulk": {"Al–Al": 2.86, "Al–Ni": 2.48, "Ni–Ni": 2.86}}}, "its_electrons": {"method": "r²SCAN", "percent_reflected_at_0.15_eV_below_the_Fermi_level_at_it_and_0.15_eV_above": [43, 43, 43]}, "structure": {"repeat_in_the_plane_A": [[4.05, 0.0, 0.0], [2.025, 11.6327, 0.0]], "lower_crystal": {"fills_the_heights_below_A": 3.188, "vectors_A": [[4.05, 0.0, 0.0], [-2.025, 11.6327, 0.0], [0.0, -2.82, 0.4985]], "atoms_A": [["Ni", 1.012, 6.874, 4.061], ["Al", 1.012, 5.816, 6.304]]}, "atoms_between_A": [["Al", 3.037, 11.106, 3.317], ["Ni", 5.062, 9.701, 3.573], ["Al", 3.037, 8.29, 3.809], ["Ni", 5.062, 6.876, 4.065], ["Al", 3.037, 5.464, 4.314], ["Ni", 1.012, 4.051, 4.548], ["Al", 3.037, 2.646, 4.814], ["Ni", 1.012, 1.237, 5.064], ["Al", 5.062, 11.465, 5.312], ["Ni", 3.037, 10.056, 5.566], ["Al", 5.062, 8.64, 5.812], ["Ni", 3.037, 7.233, 6.04], ["Al", 1.012, 5.815, 6.308], ["Ni", 3.037, 4.406, 6.56], ["Al", 1.012, 3.005, 6.808], ["Ni", 3.037, 1.589, 7.065], ["Al", 1.012, 0.187, 7.335], ["Ni", 5.062, 10.413, 7.542], ["Al", 3.037, 8.99, 7.814], ["Ni", 5.062, 7.582, 8.055], ["Al", 3.037, 6.193, 8.26], ["Ni", 1.012, 4.767, 8.591], ["Al", 3.037, 3.36, 8.792], ["Ni", 1.012, 1.993, 9.074], ["Al", 3.037, 0.529, 9.312], ["Ni", 3.037, 10.731, 9.59], ["Al", 5.062, 9.341, 9.749], ["Ni", 3.037, 7.887, 10.109], ["Al", 5.062, 6.502, 10.335], ["Ni", 3.037, 5.165, 10.396], ["Ni", 3.037, 2.315, 10.968], ["Al", 1.012, 3.772, 10.994], ["Al", 1.012, 0.924, 11.256], ["Ni", 5.062, 11.014, 11.561], ["Al", 3.037, 9.622, 11.865], ["Ni", 5.062, 8.325, 11.878], ["Al", 3.037, 6.747, 12.456], ["Ni", 3.037, 4.144, 12.592], ["Al", 3.037, 1.148, 13.166], ["Ni", 1.012, 2.536, 13.28], ["Ni", 3.037, 11.484, 13.358], ["Al", 1.012, 4.966, 13.599], ["Al", 5.062, 9.935, 13.943], ["Ni", 5.062, 7.328, 14.024], ["Al", 3.037, 3.216, 14.735], ["Ni", 3.037, 5.68, 14.81], ["Al", 3.037, 8.113, 15.039], ["Al", 1.012, 1.303, 15.439], ["Ni", 3.037, 10.439, 15.516], ["Ni", 1.012, 3.813, 15.903], ["Al", 5.062, 6.286, 16.145], ["Ni", 5.062, 8.806, 16.303], ["Al", 5.062, 11.264, 16.543], ["Ni", 3.037, 2.07, 16.878], ["Al", 3.037, 4.565, 17.115], ["Ni", 3.037, 7.027, 17.313], ["Al", 3.037, 9.455, 17.646], ["Ni", 1.012, 0.326, 17.78], ["Al", 1.012, 2.769, 18.095], ["Ni", 1.012, 5.231, 18.36], ["Al", 5.062, 7.716, 18.586], ["Ni", 5.062, 10.184, 18.827], ["Al", 3.037, 1.005, 19.091], ["Ni", 3.037, 3.476, 19.34], ["Al", 3.037, 5.961, 19.583], ["Ni", 3.037, 8.417, 19.868], ["Al", 3.037, 10.893, 20.079], ["Ni", 1.012, 1.719, 20.327], ["Al", 1.012, 4.189, 20.594], ["Ni", 5.062, 6.663, 20.837], ["Al", 5.062, 9.135, 21.083], ["Ni", 5.062, 11.597, 21.334], ["Al", 3.037, 2.429, 21.586], ["Ni", 3.037, 4.899, 21.824], ["Al", 3.037, 7.365, 22.09], ["Ni", 3.037, 9.84, 22.343], ["Al", 1.012, 0.672, 22.576]], "upper_crystal": {"fills_the_heights_above_A": 22.71, "vectors_A": [[-4.05, 0.0, 0.0], [-2.025, -11.6327, 0.0], [0.0, 4.9351, 0.4985]], "atoms_A": [["Ni", 3.037, 7.017, 17.351], ["Al", 3.037, 5.959, 19.594]]}}, "notes_on_the_results": {"doubts": ["Few or none of the search's random starts led straight to this form, so a lower one may well exist."]}, "run_times": ["r²SCAN relaxation between two leads, in our DFT code (133 atoms): 15 s on one H200.", "r²SCAN transmission in our DFT code (197 atoms): 374 s on one H200.", "PBEsol transmission in our DFT code (197 atoms): 260 s on one H200.", "LAK transmission in our DFT code (197 atoms): 487 s on one H200."]}